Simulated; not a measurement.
{"formula": "Sc(NH3)(NH2)F2", "space_group": "P2_1/c", "property": "relaxed structure and formation energy", "method": {"name": "r²SCAN+rVV10", "program": "dft", "known_error": "On layered crystals in our tests, it missed measured formation enthalpies by 0.08 eV per atom and volumes by 1.9% on average. Its competing phases and elements may have used any of our builds. Put on one zero, their energies agreed within 0.13 meV per atom in nine of ten, but about one magnetic run in fifty ended in another state."}, "notes": ["A learned potential took the relaxation's first steps, and DFT finished it. No distortion of lower symmetry was looked for, except any that an order of spins or orbitals brings, so the crystal may be unstable against one.", "The hull is built from a list of measured and predicted phases of these elements, in the same method. Most of those were relaxed by a learned potential and then loosely by DFT, which in a few left the potential's cell as it was.", "In our tests the cohesive energies of 22 transition metals missed by 0.4 eV per atom on average, and a compound carries its elements' errors in proportion.", "The formation energy leaves out zero-point energy, which matters with so much hydrogen, and in our tests those of compounds rich in N–H bonds lay 0.06 to 0.19 eV per atom below their measured enthalpies.", "A label such as N1 counts that element's sites, in the structure's order.", "Our list of phases has no other structure of this formula, so none was compared.", "The gap in r²SCAN+rVV10 is typically 20 to 30% too narrow, by our tests."], "values": {"formation_energy_eV_per_atom": -1.547, "energy_above_hull_meV_per_atom": 0, "cohesive_energy_eV_per_atom": 4.27, "band_gap_eV": 5.44, "gap_is_direct": false, "least_direct_gap_eV": 5.48, "density_g_per_cm3": 2.18, "volume_Å3_per_atom": 8.83, "magnetic_order": "none", "dimensions_of_bonding": 2, "is_polar": false, "nearest_neighbours_Å": {"N–H": 1.02, "H–F": 1.94, "Sc–F": 1.96}, "neighbours": {"Sc": "3 F (1 at 1.96, 1 at 2.10 and 1 at 2.11 Å) and 3 N (2 at 2.18 and 1 at 2.30 Å) [ScF₃N₃ octahedron, angles 75 to 100°]", "N1": "2 H at 1.02 and 1.03 Å (104° apart) and 2 Sc at 2.18 Å (Sc–N–Sc 123°)", "N2": "3 H at 1.02 Å and 1 Sc at 2.30 Å", "H1, H2, H3 and H5": "1 N at 1.02 to 1.03 Å, facing 1 F at 2.01 to 2.21 Å (N–H···F 133 to 170°)", "H4": "1 N at 1.02 Å, facing 1 F at 1.94 Å (N–H···F 176°)", "F1": "1 Sc at 1.96 Å", "F2": "1 H at 1.94 Å (bonded to another atom) and 2 Sc at 2.10 and 2.11 Å (Sc–F–Sc 105°)"}, "shortest_distances_of_other_pairs_Å": {"Sc–Sc": 3.33}, "lowest_mixture_of_other_formulas": [{"formula": "NH3", "space_group": "P2_13", "share_of_atoms": 0.667, "formation_energy_eV_per_atom": -0.365, "structure_is_from": "the Materials Project"}, {"formula": "ScF3", "space_group": "Pnma", "share_of_atoms": 0.267, "formation_energy_eV_per_atom": -4.28, "structure_is_from": "the Materials Project"}, {"formula": "ScN", "space_group": "Fm-3m", "share_of_atoms": 0.067, "formation_energy_eV_per_atom": -2.257, "structure_is_from": "the Materials Project"}], "energy_above_that_mixture_meV_per_atom": -12}, "structure": {"cell": {"a": 7.653, "b": 5.346, "c": 11.066, "beta": 128.75}, "sites": [["Sc", "4e", 0.2247, 0.0487, 0.3737], ["N", "4e", 0.0112, 0.1478, 0.8449], ["N", "4e", 0.3385, 0.1881, 0.7701], ["H", "4e", 0.0712, 0.7117, 0.6158], ["H", "4e", 0.1083, 0.0043, 0.9191], ["H", "4e", 0.2245, 0.1467, 0.6554], ["H", "4e", 0.3882, 0.0207, 0.8271], ["H", "4e", 0.4768, 0.2417, 0.2881], ["F", "4e", 0.1804, 0.6519, 1.0006], ["F", "4e", 0.4781, 0.6915, 0.9216]], "relaxed_in": "r²SCAN+rVV10", "before_relaxation": {"source": "a guess, made by putting other elements into another crystal's structure, and relaxing or resizing it with learned potentials", "space_group": "P2_1/c", "cell": {"a": 7.727, "b": 5.392, "c": 11.15, "beta": 128.75}, "sites": [["Sc", "4e", 0.2245, 0.0499, 0.3725], ["N", "4e", 0.0128, 0.1471, 0.8435], ["N", "4e", 0.3377, 0.187, 0.7702], ["H", "4e", 0.0658, 0.7098, 0.6149], ["H", "4e", 0.1096, 0.0042, 0.9163], ["H", "4e", 0.2278, 0.1524, 0.6556], ["H", "4e", 0.3787, 0.0178, 0.8225], ["H", "4e", 0.4795, 0.25, 0.2926], ["F", "4e", 0.1786, 0.6505, 0.9974], ["F", "4e", 0.478, 0.6888, 0.9207]]}}, "notes_on_the_results": {"notes": ["Through its 3 N and 3 F, Sc shares an edge with 1 Sc, and corners with 2 Sc (Sc–N–Sc 123°).", "The strongest bonds, judged by their lengths, form layers, and the shortest contact between those is H–F at 2.05 Å. Between atoms other than H it is N–F at 3.02 Å.", "The formation energy is relative to hcp Sc (ferromagnetic in r²SCAN+rVV10, unlike the real metal; the moments lower that metal by about 40 meV per Sc atom), N₂ molecules, H₂ molecules and F₂ molecules.", "The ScF₃ in the mixture lies 9 meV per atom below a measured form, which is in space group Pm-3m (COD 4127282).", "The relaxed crystal is itself among the listed phases, one built by analogy with a form of InN₂H₅F₂.", "No moments survive from a start with parallel spins.", "The band gap is indirect, from the zone-boundary point k = (0.5, 0, 0) to Γ. The least direct gap lies at Γ. Here k is in the reciprocal axes of the conventional cell."]}, "run_times": {"relaxation_and_ground_state": ["The learned potential PET-MAD, first guess at the structure, which DFT may not use (40 atoms): 22 s on 4 vCPUs (AMD EPYC).", "r²SCAN+rVV10 single point (40 atoms, 24 k-points, spin-polarised): 9 s on 16 vCPUs (AMD EPYC).", "r²SCAN+rVV10 relaxation, 2 runs (40 atoms): 13 s (120 k-points, 2 steps) and 15 s (24 k-points, 10 steps) on 16 vCPUs (AMD EPYC).", "r²SCAN+rVV10 single point with band energies, 2 runs (40 atoms, 24 k-points): 10 s (bands at 85 k-points) and 13 s (bands at 25 k-points) on 16 vCPUs.", "Together these used 17 vCPU-minutes."]}}